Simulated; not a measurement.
{"formula": "Mn2Al", "space_group": "I4/mmm", "property": "Bader charges", "method": {"name": "r²SCAN, with Bader's analysis of the density", "program": "our DFT code", "known_error": "In our tests on over 100 crystals, our DFT code's and VASP's mean charges of an element differed by 0.01 e in the median, and by about 0.3 e at most, in perchlorates, where our DFT code's match a calculation with all the electrons."}, "notes": ["A Bader charge is not an oxidation state: in a salt it's usually smaller, and in an alloy it also counts how the atoms share the space.", "Our own script averages the atoms' charges, and gives any maximum of the density on a bond between two like atoms of a non-metal or metalloid to those atoms.", "Electrons between the atoms, as in an electride, count as an atom's unless the density has a maximum there.", "The remaining notes are on the crystal's structure and ground state.", "r²SCAN can give a metal moments that are too large, or that the real one lacks, and can choose the wrong order.", "r²SCAN's large moments on Mn made several metals' volumes over 5% too large in our tests."], "caution": "The crystal's structure or ground state is in some doubt; see the notes after the results.", "structure": {"cell": {"a": 2.751, "c": 10.715}, "sites": [["Mn", "4e", 0, 0, 0.3328], ["Al", "2a", 0, 0, 0]], "relaxed_in": "r²SCAN", "starting_structure": "a calculated one from the Open Quantum Materials Database"}, "values": {"mean_charges_e": {"Mn": -0.27, "Al": 0.54}, "mean_basin_volumes_Å3": {"Mn": 14.5, "Al": 11.6}}, "ground_state": {"method": "r²SCAN", "program": "our DFT code", "energy_above_hull_meV_per_atom": 38, "magnetic_order": "antiferromagnetic"}, "notes_on_the_results": {"notes": ["The remaining notes are on the crystal's structure and ground state.", "The crystal's relaxation moved far from the starting structure."]}, "run_times": {"this_property": ["Our DFT code, r²SCAN single point with Bader charges (3 atoms, 6,561 k-points, spin-polarised): 57 s on 4 vCPUs (AMD EPYC)."]}}